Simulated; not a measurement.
{"property": "capture of carriers at a defect's level", "host": "rutile SnO₂", "formula": "SnO2", "space_group": "P4_2/mnm", "defect": "Bi on a site of Sn", "symbol": "Bi_Sn", "level": "(+1/0)", "series": ["Capture at the levels of Bi_Sn in rutile SnO₂", "Capture at the (+1/0) level of Bi_Sn in rutile SnO₂, alone and with a neighbouring defect", "Capture at the (+1/0) level of defects on a site of Sn in rutile SnO₂", "Capture at the (+1/0) level of Bi on a cation's site, in several hosts"], "method": "Every value is calculated by DFT, and not measured, in our plane-wave PAW DFT code. Each is under its method's name: the screened hybrid HSE06; DD-r²SCAN, which is r²SCAN with a share of 1/ε∞ = 0.243 of unscreened exact exchange; the middle-range hybrid HISS; or plain r²SCAN, whose gap is too narrow. The cell has 120 sites, on r²SCAN's lattice, with one mean-value k-point and smooth cutoffs centred on 510 eV (HSE06 and HISS) and 540 eV (DD-r²SCAN and r²SCAN). Each charge's start came from a search of many sites, shapes and spins in r²SCAN and HSE06. HSE06 relaxed those starts. To find two states that a downhill path joins, one charge's structure is then given the other charge and relaxed. Each method relaxed both states at those spins, and followed each along the line through the minima, with closed shells kept unpolarised. Lower electronic states were searched for at both minima's structures, and not at the other points. The points take a looser SCF tolerance than the default, which moved a test's energy by under 0.2 meV. Where the carrier leaves its orbital on the defect, the difference of the two curves is extended as a straight line. Levels have Kumagai and Oba's correction (Phys. Rev. B 89, 195205), and count from that method's own band edges. The ions beyond the cell are added, as a second vibration that a point charge displaces, to the relaxation energies, Huang–Rhys factors, light, barriers and cross-sections. Cross-sections follow Alkauskas, Yan and Van de Walle (Phys. Rev. B 90, 075202), on each method's anharmonic curves. All take HSE06's electron–phonon coupling with the bands within 26 meV of the edge, uncorrected for the cell's charge, and a point charge's Sommerfeld factor at HSE06's harmonic mean mass. That analysis is by our own code. There is no spin–orbit coupling, dispersion term, vibrational entropy or narrowing of the gap by vibrations.", "lab_check": {"result": "This kind missed most of the marks that were set before it was compared with measurements. Only its levels passed. The figures are HSE06's, mostly for Si, Ge and GaN, and no gate oxide or silicon nitride was checked.", "levels": "Passed in HSE06 and DD-r²SCAN, and missed in the other two. 55 of 57 were found, and missed by 0.13 eV on average (10% of the gap), and by up to 0.67. DD-r²SCAN's missed by 0.13, HISS's by 0.18 and r²SCAN's by 0.28. Differences within a host missed by 0.14 eV, which is 90% of their mean size, though those over 0.2 eV had the right sign in 93% of pairs. The only three in oxides (Ga₂O₃ and ZnO) were all about 0.4 eV too shallow (34 to 71% of their depth). HSE06's gaps of GaN and AlN are 8% too narrow, and the other hybrids' 5 to 16% too wide. Oxides' gaps may be further off.", "relaxation_energies": "Missed. 20 were too large by 0.17 eV on average (53% of the measured mean), as an offset and not a factor, and the other hybrids' were larger still. In GaN about 0.07 eV of that comes from how the measured ones are defined. Changes within a host were good to 28%, and those over 0.1 eV had the right sign in 96% of pairs. Ten phonon energies were 37% too low, largely as they leave out the ions beyond the cell.", "light": "Missed. All 16 energies were too low, by 0.45 eV on average (17%; DD-r²SCAN's missed by 12% and HISS's by 11%) and by up to 1.3 in ZnO, though changes over 0.2 eV within a host all had the right sign. Ten widths in GaN were within 11% on average, but their order was unreliable.", "cross_sections": "Missed badly. 30 of 44 got a value. The 16 that release under three times their relaxation energy were off by a median factor of 10, and by up to 10⁵. The other 14 were off by a median factor of about 6,000, and by up to 10¹⁰ or more, nearly all too low, as were all 7 at attractive centres.", "barriers": "Missed. The cross-sections' own had a value for only 11, which missed by 0.02 eV on average, or as much as their size. Of the 16 classical barriers on the curves, 8 were under 0.1 eV, and the rest were 0.12 to 2.3 eV. So a high barrier or a small cross-section here doesn't show that the real capture is slow."}, "known_error": "A random sample, of 69 levels of 25 defects, was repeated in HSE06 in a cell about twice as large, at one k-point. In gaps over 2 eV the levels moved by 0.3% of the gap on average, the relaxation energies by 1.5% of their mean and the barriers by 5% of theirs. In narrower gaps those were 1.3%, 7% and 27%, the last mostly in a few cases. Cross-sections typically moved under twofold, but at worst by over 10⁵ (in Ge). By the later, fuller set of those repeats, about one in nine distances between the minima, and one in seven Huang–Rhys factors, moved by 10% or more. Searching 26 crossings in all coordinates changed their barriers by about 20% of their mean, and lowered 5 by over 0.1 eV. In a small cell, VASP's HSE06 repeated 172 sums of the two relaxation energies to 0.3% of their mean in the wider gaps, and to 0.5% in the narrower. In one more it ended in another electronic state, and was 55% higher. A barrier that rests on an extended curve is rough. Searching 47 defects again, with three times the random moves, found a state that was over 0.1 eV lower at 5 of their 154 stable charges (3%), all in oxides.", "definitions": "Q is the mass-weighted distance along the straight line from the higher charge's minimum (x = 0) to the lower's (x = 1). A charge's relaxation energy is its energy at the other's structure above its own minimum. Its phonon energy is from the cell's curvature along Q about that minimum, and its Huang–Rhys factor counts the phonons in its relaxation. A barrier on the curves is the least classical energy at which the two states meet, with the carrier at its band's edge. Tunnelling or a crossing off the line can make a real activation energy far lower, and a repulsive centre's field adds to it. Marcus's is (released − λ)²/4λ, for the mean relaxation energy λ, where the two are within twofold. A capture is inverted if it releases more than the final charge's relaxation energy. Light's energies are vertical ones, between the level and that band's edge. They're given where they lie in the gap and both charges keep the carrier on the defect, and don't show that it glows. A width is at half height, for a Gaussian. It takes one vibration along the line for all those in the cell, and so is narrower than they would give wherever soft and stiff ones both take part. A cross-section is for direct capture by many phonons alone, into one final structure, and is the coefficient over √(3kT/m), with the density-of-states mass. It leaves out capture through excited or hydrogen-like states, other vibrations, Auger capture and light, so a real one can be far larger. The carrier is taken to be in its band, though many oxides trap holes by themselves. A host's atom between the sites, with an empty site beside it, has sometimes just swung aside by about 1 Å, with its bonds whole. A small v is a vacancy.", "band_gap_eV": {"HSE06": 2.86, "DD-r²SCAN": 3.99, "HISS": 4.05, "r²SCAN": 1.78}, "level_above_valence_band_eV": {"HSE06": 2.37, "DD-r²SCAN": 2.94, "HISS": 3.06, "r²SCAN": 1.49}, "distance_between_the_minima_u½Å": {"HSE06": 1.35, "DD-r²SCAN": 1.41, "HISS": 1.46, "r²SCAN": 1.26}, "longest_move_of_an_atom_Å": {"HSE06": 0.1, "DD-r²SCAN": 0.11, "HISS": 0.11, "r²SCAN": 0.09}, "part_of_each_relaxation_energy_from_ions_beyond_the_cell_eV": 0.28, "states": [{"charge": 1, "net_spin_μB": 0, "structure_in_HSE06": "One Bi lies on a 6-fold site of Sn, with 6 O at 2.08 to 2.09 Å.", "relaxation_energy_eV": {"HSE06": 0.96, "DD-r²SCAN": 1.06, "HISS": 1.16, "r²SCAN": 0.82}, "phonon_energy_meV": {"HSE06": 59, "DD-r²SCAN": 60, "HISS": 62, "r²SCAN": 56}, "Huang_Rhys_factor": {"HSE06": 15.0, "DD-r²SCAN": 17.0, "HISS": 18.0, "r²SCAN": 13.0}}, {"charge": 0, "net_spin_μB": 1, "structure_in_HSE06": "One Bi lies on a 6-fold site of Sn, with 6 O at 2.16 to 2.18 Å.", "relaxation_is_a_rough_one_from_an_extended_curve_in": "HSE06, DD-r²SCAN, HISS and r²SCAN", "relaxation_energy_eV": {"HSE06": 0.84, "DD-r²SCAN": 1.0, "HISS": 1.11, "r²SCAN": 0.74}, "phonon_energy_meV": {"HSE06": 53, "DD-r²SCAN": 56, "HISS": 58, "r²SCAN": 50}, "Huang_Rhys_factor": {"HSE06": 14.0, "DD-r²SCAN": 16.0, "HISS": 18.0, "r²SCAN": 13.0}}], "electron_capture": {"reaction": "Bi_Sn(+1) + e⁻ → Bi_Sn(0)", "centre": "attractive", "energy_released_eV": {"HSE06": 0.49, "DD-r²SCAN": 1.05, "HISS": 0.99, "r²SCAN": 0.29}, "barrier_rests_on_an_extended_curve_in": "HSE06, DD-r²SCAN, HISS and r²SCAN", "barrier_on_the_curves_eV": {"HSE06": 0.04, "DD-r²SCAN": 0.0, "HISS": 0.0, "r²SCAN": 0.07}, "Marcus's_barrier_eV": {"HSE06": 0.05, "DD-r²SCAN": 0.0, "HISS": 0.0, "r²SCAN": 0.08}, "absorbed_light_that_frees_the_carrier_eV": {"HSE06": 1.45, "DD-r²SCAN": 2.11, "HISS": 2.15, "r²SCAN": 1.11}, "doubts_on_the_cross_section": "A value over 1.9e-13 cm² passes what s-wave scattering allows at 300 K, so it only shows that the capture is very fast.", "direct_multiphonon_cross_section_at_300_K_cm²": {"HSE06": 6.1e-13, "DD-r²SCAN": 2.6e-12, "HISS": 2.2e-12, "r²SCAN": 1.8e-13}, "its_range_among_the_hybrids_in_decades": 0.6, "in_HSE06": {"coupling_eV_per_u½Å": 0.46, "coupling_taken_at": "Bi_Sn(0)", "Sommerfeld_factor_at_300_K": 7.0, "coefficient_at_300_K_cm³_per_s": 1.5e-05, "cross_section_cm²": {"150 K": 1.1e-12, "450 K": 4.5e-13}, "its_activation_energy_near_300_K_eV": -0.02}}, "hole_capture": {"reaction": "Bi_Sn(0) + h⁺ → Bi_Sn(+1)", "centre": "neutral", "energy_released_eV": {"HSE06": 2.37, "DD-r²SCAN": 2.94, "HISS": 3.06, "r²SCAN": 1.49}, "Marcus's_barrier_eV": {"HSE06": 0.6, "DD-r²SCAN": 0.88, "HISS": 0.82, "r²SCAN": 0.16}, "emitted_light_eV": {"HSE06": 1.41, "DD-r²SCAN": 1.88, "HISS": 1.9, "r²SCAN": 0.66}, "its_width_at_0_K_eV": {"HSE06": 0.57, "DD-r²SCAN": 0.59, "HISS": 0.62, "r²SCAN": 0.53}, "doubts_on_the_cross_section": "The coupling along the line is very weak, as it is where symmetry forbids it, so other vibrations, or a band just past the edge, may carry the capture.", "direct_multiphonon_cross_section_at_300_K_cm²": {"HSE06": 2.7e-22, "DD-r²SCAN": "under 1e-24", "HISS": 1e-24, "r²SCAN": 2.8e-19}, "in_HSE06": {"coupling_eV_per_u½Å": 0.0038, "coupling_taken_at": "Bi_Sn(0)", "Sommerfeld_factor_at_300_K": 1.0, "coefficient_at_300_K_cm³_per_s": 2.7e-15, "cross_section_cm²": {"150 K": 1.1e-22, "450 K": 1.1e-21}, "its_activation_energy_near_300_K_eV": 0.07}}, "agreement_between_methods": {"the_level_lies": {"in the gap's upper half": "HSE06, DD-r²SCAN, HISS and r²SCAN"}, "the_lower_barrier_on_the_curves_is": {"the electron's": "HSE06, DD-r²SCAN, HISS and r²SCAN"}, "the_electron's_capture_is": {"not inverted": "HSE06, HISS and r²SCAN", "inverted": "DD-r²SCAN"}, "the_hole's_capture_is": {"inverted": "HSE06, DD-r²SCAN, HISS and r²SCAN"}, "range_of_λ_among_the_hybrids_as_percent_of_its_mean": 23}, "atoms_in_HSE06": {"orbital_that_takes_the_carrier": "By Löwdin's projections at x = 0.5 and one k-point, which can make like atoms differ, it has 26% on Bi1 (mostly s), 8% on O3 (mostly p), 8% on O4 (mostly p), 8% on O5 (mostly p), 8% on O6 (mostly p) and 7% on O1 (mostly p), and 9% on the half of the atoms that is furthest from the defect.", "bonds_and_near_distances_that_change_most_Å_from_+1_to_0": ["O4–Bi1 2.086 → 2.184", "O3–Bi1 2.086 → 2.184", "O6–Bi1 2.086 → 2.184", "O5–Bi1 2.086 → 2.184", "O1–Bi1 2.076 → 2.163", "O2–Bi1 2.076 → 2.163"], "columns": "atom | place at x = 0, in Å from the defect's middle | move to x = 1, in Å | moments at x = 0 and 1, in μB | Bader charges likewise", "nearest_atoms": ["Bi1 | 0.00 0.00 0.00 | 0.00 0.00 0.00 | 0.00 0.21 | 2.75 2.38", "O1 | -1.47 1.47 0.00 | -0.06 0.06 0.00 | 0.00 0.09 | -1.25 -1.27", "O2 | 1.47 -1.47 0.00 | 0.06 -0.06 0.00 | 0.00 0.09 | -1.25 -1.27", "O3 | 0.93 0.93 1.62 | 0.03 0.03 0.09 | 0.00 0.11 | -1.24 -1.26", "O4 | -0.93 -0.93 -1.62 | -0.03 -0.03 -0.09 | 0.00 0.11 | -1.24 -1.26", "O5 | 0.93 0.93 -1.62 | 0.03 0.03 -0.09 | 0.00 0.11 | -1.24 -1.26", "O6 | -0.93 -0.93 1.62 | -0.03 -0.03 0.09 | 0.00 0.11 | -1.24 -1.26"]}, "curves_in_HSE06": {"columns": "x | Q in u½Å | the cell's energy in eV above its own minimum, of Bi_Sn(+1) | of Bi_Sn(0). Brackets mark a point that the curve leaves out, as one charge's electrons are changing their state there or before it, and a dash one that wasn't obtained.", "points": ["-1.69 | -2.29 | 2.622 | –", "-1.28 | -1.73 | 1.419 | (2.351)", "-0.86 | -1.17 | 0.617 | (1.517)", "-0.44 | -0.59 | 0.153 | (0.954)", "0.00 | 0.00 | 0.000 | (0.530)", "0.25 | 0.34 | 0.046 | 0.320", "0.50 | 0.68 | 0.180 | 0.149", "0.75 | 1.02 | 0.394 | 0.038", "1.00 | 1.35 | 0.684 | 0.000", "1.48 | 2.00 | 1.428 | 0.143", "1.98 | 2.69 | 2.438 | 0.594", "2.52 | 3.41 | 3.720 | 1.387", "3.11 | 4.20 | (5.244) | 2.582"]}, "host_crystal": {"primitive_cell_Å": ["0.0000 0.0000 3.2007", "4.7596 0.0000 0.0000", "0.0000 4.7596 0.0000"], "supercell_matrix": [[-2, 2, -1], [2, -1, -2], [-2, -2, 1]], "nearest_image_Å": 12.4, "means_over_directions_in_r²SCAN": {"optical_permittivity": 4.12, "static_permittivity": 11.2, "mean_longitudinal_optical_phonon_meV": 79}, "masses_of_one_band_and_valley_in_HSE06": {"electron": {"density_of_states": 0.23, "harmonic_mean": 0.23}, "hole": {"density_of_states": 1.4, "harmonic_mean": 1.4}}}, "run_times": ["HSE06 relaxation and search for lower electronic states in our DFT code, 3 runs (120 atoms): 17 to 25 s each on one H100.", "HSE06 in our DFT code: both charges' relaxations, the points of both curves, and the searches for lower electronic states (120 atoms): 122 s on one H100.", "HSE06 relaxation of the perfect supercell, and band edges in the primitive cell, in our DFT code (120 atoms): 16 s on one H200.", "HSE06 electron–phonon couplings with the band edges in our DFT code (120 atoms): 100 s on one H100.", "DD-r²SCAN in our DFT code: both charges' relaxations, the points of both curves, and the searches for lower electronic states (120 atoms): 150 s on one H100.", "DD-r²SCAN relaxation of the perfect supercell, and band edges in the primitive cell, in our DFT code (120 atoms): 12 s on one H200.", "HISS in our DFT code: both charges' relaxations, the points of both curves, and the searches for lower electronic states (120 atoms): 155 s on one H100.", "HISS relaxation of the perfect supercell, and band edges in the primitive cell, in our DFT code (120 atoms): 22 s on one H200.", "r²SCAN in our DFT code: both charges' relaxations, the points of both curves, and the searches for lower electronic states (120 atoms): 535 s on 32 vCPUs (AMD EPYC 9755).", "r²SCAN relaxation of the perfect supercell, and band edges in the primitive cell, in our DFT code (120 atoms): 14 s on 32 vCPUs (Intel Xeon)."]}